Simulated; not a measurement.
{"material": "amorphous SiO₂/largely crystalline HfO₂ with an oxide layer of 75% Gd and 25% Li", "family": "dipole layers between amorphous silica and largely crystalline hafnia", "design": {"dopant": "Gd", "codopant": "Li", "share": 25}, "added_cations_1e14_per_cm2": {"Gd": 5.44, "Li": 1.81}, "method": "Learned potentials made this structure. NEP89 quenched the two films, and PET-MAD relaxed them, and then, with every mass set to 25 u, melted the middle of the stack at 5000 K, held it at 3200 K for 4.5 ps, cooled it to 1400 K in 9 ps and then to 100 K, and relaxed it. r²SCAN in VASP at 420 eV (PAW, Γ point, dipole correction) then relaxed it for up to 12 steps, towards 0.12 eV/Å. Atoms tagged 0 stayed where the potentials put them, and those tagged 2 moved as one body. A threshold shift is the vacuum step of a blank, which is the same stack with a layer of HfO₂, less this stack's. The learned potential is poor for open 4f shells, so it melted Y in place of Gd, and only the DFT relaxation tells the two apart. There Gd is trivalent, with its 4f electrons held in the core, so their levels are left out of the gap. Our DFT code has no PAW file of Eu, Gd or Yb with 4f in the core, so VASP calculated these cells. The undoped ones are our DFT code's.", "check_against_measurements": "This method missed its check: for six elements, differences between mean shifts were 0.32 V off, where 0.25 was allowed and predicting no change gives 0.44. That supports a large change's direction, and not its size. The other quantities are unchecked. Measured with Gd alone, in other stacks: about −0.35 V from a cap of unknown dose, though +0.11 V without the gate's silicon overlayer (Caraveo-Frescas et al., Applied Physics Letters, 2012). No measured shift was compared for Li.", "limits": "There is no silicon channel, gate metal or fixed charge, and the layer was put at the interface by hand. The potentials have no explicit long-range electrostatics. PET-MAD's energies favour large dipoles more than r²SCAN's do, so it probably exaggerates differences between layers. The slab's free faces can set its gap. The melt's height is fixed by an assumed volume for each oxide, which the added thickness mostly repeats.", "note": "This is one small glass. Its step scatters from glass to glass by 0.6 to 1.2 V, depending on the layer, so only the mean of many is a prediction. A state's shares are of its weight inside VASP's PAW spheres, and another division would give other shares.", "zero_of_the_shifts": "The blank only adds HfO₂ to HfO₂, which should shift nothing, yet its vacuum step lies 0.26 ± 0.05 V from that of the stack with no layer, for an unknown cause. So the zero of these shifts is unsure by about that much, and those from the blank were mostly more negative than the measured ones.", "threshold_shift_of_all_cells_V": {"mean": -0.629, "standard_error": 0.085, "cells": 126, "mean_from_the_stack_with_no_layer": -0.366}, "r2SCAN": {"vacuum_step_hafnia_less_silica_eV": -0.343, "slab_gap_eV": 4.245, "highest_filled_state_shares": {"O": 0.95, "Si": 0.0, "Hf": 0.05, "Gd": 0.0, "Li": 0.0}, "lowest_empty_state_shares": {"O": 0.47, "Si": 0.27, "Hf": 0.08, "Gd": 0.18, "Li": 0.01}, "threshold_shift_V": -0.541, "largest_force_left_eV_per_angstrom": 0.095, "dopants": {"Gd": {"effective_coordination_number": 5.18, "oxygen_bond_angstrom": 2.288, "share_of_its_oxygens_on_Si": 0.35, "share_of_its_oxygens_on_Hf": 0.69}, "Li": {"effective_coordination_number": 3.82, "oxygen_bond_angstrom": 2.007, "share_of_its_oxygens_on_Si": 0.38, "share_of_its_oxygens_on_Hf": 0.62}}, "Si_O_Si_bridges": 44, "oxygens_on_one_Si": 8, "O_O_bonds": 0}, "structure_from_the_learned_potentials": {"cell_angstrom": [10.5, 10.5, 29.0], "elements": "O Si O O O O Si O O O Si O O Si O O Si Si Si O O Si O O O Si Si O Si O O O Si O O Si Si O O Si O Si O Si O O O O Si Si O O Si O O Si O O Si O O O O O O O Si O O O Si O O O Hf O O O O O Hf O O Hf O O Hf O O O Hf O O O Hf O O O Hf O Hf O O O O O O O O O O O Hf O O Hf Hf Hf O O Hf O O Hf Hf Hf Hf Hf Hf Hf O O O Hf Hf Hf O O O O O O Hf O O Gd Gd Gd O O Gd O O Gd Li O O Gd O Li O O", "tags": "010010001011001101110100101100110100100110001000000100100001011101101111112212221112112212212112212111222112122222112122222121222111111121111212111111111111111111", "positions_angstrom": [[7.891, 5.193, 6.459], [9.763, 3.885, 14.333], [6.822, 0.282, 8.188], [1.609, 0.13, 8.139], [1.863, 1.522, 10.42], [0.536, 1.276, 6.017], [8.693, 3.921, 7.123], [8.406, 7.182, 8.16], [3.465, 8.967, 12.147], [0.491, 7.145, 8.052], [8.722, 4.686, 10.211], [7.807, 1.811, 10.011], [2.058, 3.404, 5.509], [9.74, 7.282, 9.098], [2.487, 5.084, 9.729], [7.052, 8.886, 10.051], [4.563, 2.6, 8.397], [2.208, 8.076, 11.591], [5.893, 5.722, 11.327], [9.739, 6.031, 10.26], [5.439, 8.671, 7.892], [9.879, 9.421, 11.326], [3.94, 5.146, 5.37], [1.858, 6.798, 5.779], [4.908, 6.163, 10.076], [4.308, 0.776, 6.068], [7.056, 8.596, 11.658], [0.887, 9.066, 11.789], [6.03, 9.64, 9.042], [7.02, 7.79, 5.986], [0.049, 4.3, 15.76], [4.014, 1.028, 12.028], [7.302, 1.797, 8.454], [9.803, 8.708, 9.852], [4.41, 7.724, 5.624], [0.564, 7.515, 6.456], [9.328, 1.827, 10.512], [9.622, 7.086, 5.828], [4.414, 2.258, 5.32], [3.198, 2.144, 11.158], [9.584, 3.438, 10.986], [1.221, 1.483, 8.941], [6.127, 2.892, 8.495], [3.434, 6.524, 6.106], [5.197, 4.853, 12.46], [3.928, 3.719, 7.443], [5.436, 10.142, 5.711], [4.317, 1.161, 7.66], [8.194, 6.815, 6.579], [3.628, 3.622, 5.854], [8.135, 2.38, 7.17], [1.821, 6.745, 12.441], [0.884, 2.815, 6.438], [3.536, 6.479, 7.716], [10.131, 1.538, 9.154], [1.424, 10.497, 6.517], [8.848, 4.271, 8.683], [2.868, 0.084, 5.781], [5.616, 8.594, 6.275], [7.252, 4.957, 10.717], [0.703, 9.109, 6.198], [8.597, 8.838, 12.164], [2.665, 3.254, 12.195], [4.811, 10.112, 10.021], [10.112, 3.799, 6.349], [4.075, 2.652, 9.921], [3.419, 6.322, 9.351], [1.507, 2.741, 7.954], [6.558, 7.099, 11.96], [9.686, 0.565, 11.464], [4.568, 10.047, 11.637], [2.658, 7.643, 10.075], [8.533, 9.359, 16.258], [6.64, 6.41, 19.931], [10.118, 0.659, 22.151], [8.371, 10.042, 21.864], [10.396, 8.307, 18.618], [6.619, 9.72, 23.676], [8.37, 7.319, 21.672], [8.366, 2.069, 21.664], [10.31, 8.434, 16.526], [5.744, 4.029, 15.6], [9.822, 2.282, 14.195], [4.868, 8.573, 23.253], [10.085, 6.068, 19.982], [4.998, 1.158, 17.913], [1.367, 8.575, 23.256], [1.367, 4.796, 21.866], [5.87, 7.641, 15.717], [4.868, 10.043, 21.861], [8.367, 3.32, 23.25], [0.112, 3.293, 18.734], [8.369, 4.794, 21.864], [2.508, 8.573, 19.143], [8.47, 7.322, 19.429], [3.119, 2.028, 23.62], [3.123, 7.279, 23.629], [2.028, 0.834, 17.767], [6.618, 5.908, 22.155], [6.002, 3.564, 18.65], [1.486, 2.107, 19.448], [5.246, 8.844, 18.699], [4.866, 4.795, 21.865], [6.615, 7.28, 23.624], [6.617, 2.028, 23.618], [0.488, 4.442, 13.367], [8.169, 3.908, 16.754], [4.864, 7.32, 21.669], [3.327, 5.76, 14.919], [4.866, 2.069, 21.664], [10.114, 2.026, 23.623], [1.367, 10.044, 21.863], [3.118, 0.659, 22.149], [1.365, 7.322, 21.674], [3.1, 6.074, 20.081], [4.854, 2.345, 19.575], [8.369, 8.572, 23.255], [3.878, 7.37, 16.011], [3.117, 9.721, 23.676], [1.364, 2.071, 21.666], [4.866, 3.32, 23.25], [10.12, 9.719, 23.68], [10.115, 7.277, 23.632], [1.385, 6.858, 19.281], [10.117, 5.91, 22.158], [9.876, 4.722, 17.623], [1.366, 3.322, 23.252], [6.62, 0.657, 22.148], [3.117, 5.91, 22.157], [8.327, 0.554, 19.457], [3.064, 3.224, 19.403], [10.307, 0.654, 20.013], [7.89, 9.192, 18.989], [6.532, 2.733, 16.908], [3.681, 10.07, 18.515], [4.797, 7.047, 19.464], [6.617, 4.468, 23.678], [8.474, 6.334, 17.71], [6.751, 1.051, 15.673], [3.867, 9.614, 16.411], [4.124, 6.506, 17.683], [10.117, 4.467, 23.68], [2.304, 0.375, 15.859], [3.116, 4.468, 23.68], [9.7, 7.009, 15.345], [8.956, 0.935, 15.684], [1.251, 4.881, 11.382], [7.441, 5.803, 15.635], [8.414, 4.692, 14.079], [6.512, 0.961, 20.112], [6.419, 9.609, 16.762], [3.171, 0.725, 20.074], [0.97, 6.019, 17.548], [1.125, 6.13, 14.78], [1.324, 2.496, 13.667], [5.999, 9.661, 12.322], [0.416, 10.299, 15.681], [4.172, 3.906, 14.125], [2.741, 1.969, 14.861], [0.891, 9.584, 19.782], [1.831, 8.023, 15.777], [8.226, 1.426, 17.754]]}, "structure_after_r2SCAN": {"cell_angstrom": [10.5, 10.5, 29.0], "elements": "O Si O O O O Si O O O Si O O Si O O Si Si Si O O Si O O O Si Si O Si O O O Si O O Si Si O O Si O Si O Si O O O O Si Si O O Si O O Si O O Si O O O O O O O Si O O O Si O O O Hf O O O O O Hf O O Hf O O Hf O O O Hf O O O Hf O O O Hf O Hf O O O O O O O O O O O Hf O O Hf Hf Hf O O Hf O O Hf Hf Hf Hf Hf Hf Hf O O O Hf Hf Hf O O O O O O Hf O O Gd Gd Gd O O Gd O O Gd Li O O Gd O Li O O", "tags": "010010001011001101110100101100110100100110001000000100100001011101101111112212221112112212212112212111222112122222112122222121222111111121111212111111111111111111", "positions_angstrom": [[7.891, 5.193, 6.459], [9.92, 4.106, 14.29], [6.822, 0.282, 8.188], [1.609, 0.13, 8.139], [1.873, 1.529, 10.411], [0.536, 1.276, 6.017], [8.693, 3.921, 7.123], [8.406, 7.182, 8.16], [3.515, 9.0, 12.127], [0.491, 7.145, 8.052], [8.728, 4.701, 10.209], [7.81, 1.825, 10.006], [2.058, 3.404, 5.509], [9.74, 7.282, 9.098], [2.613, 5.099, 9.737], [7.063, 8.898, 10.048], [4.563, 2.6, 8.397], [2.253, 8.138, 11.549], [5.92, 5.794, 11.29], [9.75, 6.042, 10.242], [5.439, 8.671, 7.892], [9.905, 9.44, 11.308], [3.94, 5.146, 5.37], [1.858, 6.798, 5.779], [4.978, 6.291, 10.034], [4.308, 0.776, 6.068], [7.086, 8.632, 11.661], [0.933, 9.129, 11.729], [6.03, 9.64, 9.042], [7.02, 7.79, 5.986], [0.154, 4.517, 15.745], [4.029, 1.058, 12.017], [7.302, 1.797, 8.454], [9.809, 8.713, 9.838], [4.41, 7.724, 5.624], [0.564, 7.515, 6.456], [9.327, 1.849, 10.523], [9.622, 7.086, 5.828], [4.414, 2.258, 5.32], [3.197, 2.169, 11.158], [9.571, 3.46, 10.994], [1.221, 1.483, 8.941], [6.127, 2.892, 8.495], [3.434, 6.524, 6.106], [5.204, 4.892, 12.373], [3.928, 3.719, 7.443], [5.436, 10.142, 5.711], [4.317, 1.161, 7.66], [8.194, 6.815, 6.579], [3.628, 3.622, 5.854], [8.135, 2.38, 7.17], [1.879, 6.822, 12.402], [0.884, 2.815, 6.438], [3.536, 6.479, 7.716], [10.132, 1.565, 9.158], [1.424, 10.497, 6.517], [8.848, 4.271, 8.683], [2.868, 0.084, 5.781], [5.616, 8.594, 6.275], [7.262, 5.02, 10.679], [0.703, 9.109, 6.198], [8.635, 8.837, 12.15], [2.668, 3.296, 12.157], [4.823, 10.132, 10.013], [10.112, 3.799, 6.349], [4.082, 2.644, 9.913], [3.474, 6.372, 9.348], [1.507, 2.741, 7.954], [6.575, 7.144, 11.98], [9.68, 0.573, 11.451], [4.605, 10.094, 11.632], [2.686, 7.695, 10.029], [8.715, 9.621, 16.198], [6.818, 6.712, 19.844], [10.294, 0.96, 22.045], [8.547, 10.343, 21.758], [10.573, 8.563, 18.526], [6.795, 10.021, 23.57], [8.546, 7.62, 21.566], [8.542, 2.37, 21.558], [10.472, 8.71, 16.452], [5.92, 4.29, 15.57], [9.963, 2.511, 14.08], [5.044, 8.874, 23.147], [10.262, 6.338, 19.88], [5.166, 1.435, 17.84], [1.543, 8.876, 23.15], [1.543, 5.097, 21.76], [6.054, 7.925, 15.65], [5.044, 10.344, 21.755], [8.543, 3.621, 23.144], [0.271, 3.536, 18.667], [8.544, 5.095, 21.758], [2.678, 8.848, 19.044], [8.648, 7.591, 19.353], [3.295, 2.329, 23.514], [3.298, 7.58, 23.523], [2.194, 1.073, 17.689], [6.794, 6.209, 22.049], [6.172, 3.844, 18.599], [1.665, 2.366, 19.353], [5.417, 9.143, 18.692], [5.042, 5.096, 21.759], [6.791, 7.581, 23.518], [6.793, 2.329, 23.512], [0.713, 4.617, 13.406], [8.348, 4.126, 16.709], [5.04, 7.621, 21.563], [3.544, 6.048, 14.878], [5.042, 2.37, 21.558], [10.29, 2.328, 23.517], [1.543, 10.345, 21.757], [3.293, 0.96, 22.043], [1.54, 7.623, 21.568], [3.271, 6.374, 19.986], [5.014, 2.621, 19.49], [8.545, 8.873, 23.149], [4.084, 7.665, 15.936], [3.292, 10.022, 23.57], [1.54, 2.372, 21.56], [5.042, 3.621, 23.144], [10.296, 10.02, 23.574], [10.291, 7.578, 23.526], [1.563, 7.134, 19.182], [10.293, 6.211, 22.052], [10.02, 4.975, 17.6], [1.542, 3.623, 23.146], [6.796, 0.958, 22.042], [3.292, 6.211, 22.051], [8.497, 0.817, 19.419], [3.228, 3.481, 19.274], [10.482, 0.932, 19.921], [8.081, 9.459, 18.923], [6.696, 2.99, 16.874], [3.856, 10.339, 18.452], [4.973, 7.339, 19.392], [6.793, 4.769, 23.572], [8.632, 6.584, 17.652], [6.901, 1.345, 15.606], [4.064, 9.865, 16.375], [4.336, 6.811, 17.604], [10.293, 4.768, 23.574], [2.463, 0.543, 15.804], [3.292, 4.769, 23.574], [9.865, 7.277, 15.286], [9.125, 1.235, 15.655], [1.272, 4.944, 11.346], [7.63, 6.09, 15.57], [8.599, 4.937, 13.977], [6.681, 1.239, 20.024], [6.603, 9.908, 16.753], [3.344, 1.009, 19.985], [1.132, 6.263, 17.456], [1.309, 6.339, 14.802], [1.45, 2.674, 13.65], [6.044, 9.723, 12.309], [0.572, 10.547, 15.624], [4.286, 4.083, 14.175], [2.884, 2.143, 14.824], [1.073, 9.859, 19.686], [2.022, 8.344, 15.714], [8.335, 1.66, 17.718]]}, "run_times": ["melt and quench of 2 cells with the learned potential PET-MAD, 64 runs (162 atoms): 2,185 to 7,418 s each on 4 vCPUs (AMD EPYC, Intel Xeon).", "r²SCAN relaxation in VASP, 126 runs (162 atoms): 1,263 to 5,955 s each on 16 vCPUs (AMD EPYC, Intel Xeon).", "HSE06 single point in VASP, 4 runs (162 atoms): 1,555 to 2,656 s each on 16 vCPUs (AMD EPYC)."]}